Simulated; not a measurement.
{"fragment": "CCHC(C)CHO", "formula": "C5H2O", "face": "Ru(10-11)", "about": "Part of a network of reactions for the thermal atomic layer deposition of Ru on itself. The slab was cut from the crystal at rev-vdW-DF2's lattice (a = 2.711, c = 4.276 Å), and is 6.5 Å thick, with its lowest 50% of atoms held. In rev-vdW-DF2 its surface energy is 10% above that of the lowest face that was tried, (0001). In rev-vdW-DF2's tests of this slab with Cl, CO and an adatom, a finer k-mesh than the energies' moved an energy of adsorption by up to 0.02 eV (1.0%), a wider cell (where the site was the same) by 0.008 eV (0.4%), and more held layers by 0.09 eV (4.8%), where the percentages are of those energies' mean size.", "method": "Plane-wave PAW DFT. rev-vdW-DF2 made the structures and vibrations, from starts that learned potentials proposed, and r²SCAN+rVV10, optB88-vdW and RPBE are single points on those structures. optB88-vdW is close kin to rev-vdW-DF2, so their agreement shows little, and RPBE has no dispersion, so it binds large fragments too weakly. A star marks what is adsorbed. Each fragment is alone in its cell on a clean face, where a film that grows is crowded and rough. Energies are electronic, with no zero-point energy unless they say so. The slab is Ru56, with its lowest 28 atoms held, in a cell of 0.93 nm² by 22.5 Å, with a dipole correction. Its k-mesh is 2×2 shifted for structures and 3×3 for energies, which are extrapolated from a Gaussian smearing of 0.2 eV. Each energy had a search for lower electronic states. rev-vdW-DF2's also tested for a magnet, and the other methods have spin only where it found one. Free molecules and solids were relaxed in rev-vdW-DF2 too, in cells and meshes of their own, and each method has one cutoff for them and the slab. Atoms count as bonded within 1.22 times the sum of their covalent radii plus 0.1 Å, and hollows of different stacking aren't told apart. Wavenumbers are with the slab held still, so by the reduced mass the stretch of a bond to one of its atoms is too low, by up to about half where that atom is much the lighter.", "search": "The learned potential PET-MAD relaxed 112 starts, which were made by docking it at random sites. It then tried 96 changes to the lowest. Another learned potential relaxed 144 more starts. DFT relaxed 5 of the proposed structures.", "known_errors": ["Against 9 binding energies of H, O and small molecules on Ru, Rh and Ir, derived from measurements, the mean absolute error was 0.33 eV (29% of the mean size) in rev-vdW-DF2, 0.49 (43%) in r²SCAN+rVV10, 0.33 (29%) in optB88-vdW and 0.29 (25%) in RPBE. In rev-vdW-DF2, all of them were too strong. RPBE's error is mostly that of NH₃ and two alkanes, which it binds too weakly or not at all. In rev-vdW-DF2, 7 differences between them of over 0.2 eV (0.61 on average) were 25% off, and 100% had the right sign. So rev-vdW-DF2 missed our pass mark (0.2 eV and 25%, with differences under 50% off and 85% right in sign). Trends between faces are barely tested. No measured case had a halogen, a precursor or a large ligand, or was on Mo or a compound.", "A random 75 early fragments were searched again, about three times as hard and from another seed. In rev-vdW-DF2 that found a state over 0.1 eV lower (3% of a mean formation energy) in 6 of them, by at most 0.8 eV. The larger ones among them had had about 50 to 65 starts on PET-MAD, where later ones have 112."], "first_starts_that_became_something_else_on_PET-MAD": {"CHCC(C)CHO*": 3, "CCHC(C)CO* + H*": 1, "cyclo[C(C)CHCOC]* + H*": 1, "cyclo[C(CHO)CCH(C)]*": 1, "others": 1}, "formation_energy_eV": {"reaction": "5 CH4(g) + H2O(g) → CCHC(C)CHO* + 10 H2(g)", "rev-vdW-DF2": 4.58, "r²SCAN+rVV10": 5.17, "optB88-vdW": 4.73, "RPBE": 6.61, "range": "2.03 eV, 39% of their mean size (0.59 eV without RPBE)", "signs": "agree"}, "in_rev-vdW-DF2": {"bonded": "C to 3 Ru; C to 1 Ru (×2); C to 4 Ru; O to 1 Ru", "bonds_to_the_slab_Å": {"C1–Ru(s)": [2.01, 2.04, 2.09], "C2–Ru(s)": [2.38], "C4–Ru(s)": [2.29], "C5–Ru(s)": [2.08, 2.12, 2.13, 2.14], "O8–Ru(s)": [2.14]}, "own_bonds_Å": {"C1–C2": 1.42, "C2–H3": 1.1, "C2–C4": 1.48, "C4–C5": 1.47, "C4–C6": 1.43, "C6–H7": 1.1, "C6–O8": 1.29}, "bader_charge_e": -1.39, "bader_charges_e": {"C1": -0.49, "C2": -0.07, "H3": 0.06, "C4": -0.08, "C5": -0.56, "C6": 0.73, "H7": 0.07, "O8": -1.06}, "work_function_eV": {"clean": 5.2, "with_it": 4.74}, "d_band_centre_of_the_bonded_atoms_when_clean_eV": -1.38, "largest_move_of_a_slab_atom_Å": 0.15, "wavenumbers_cm-1": "73 212 228 269 329 356 378 437 518 530 535 559 700 781 864 915 1124 1168 1214 1253 1331 1401 2989 3030", "poses_and_their_eV_above_it_on_the_structures_mesh": [["C to 3 Ru; C to 1 Ru (×2); C to 4 Ru; O to 1 Ru", 0.0], ["C to 4 Ru (×2); C to 1 Ru (×3); O to 1 Ru", 0.01], ["C to 4 Ru (×2); C to 1 Ru (×3); O to 1 Ru", 0.06], ["C to 4 Ru (×2); C to 1 Ru (×2); O to 1 Ru", 0.07], ["C to 4 Ru (×2); C to 1 Ru (×3); O to 2 Ru", 0.07]], "structure_Å": "C1 0.00 0.00 1.27; C2 -0.25 1.14 2.08; H3 0.36 1.40 2.95; C4 -1.54 1.82 1.84; C5 -2.39 1.25 0.78; C6 -2.13 2.96 2.47; H7 -1.64 3.49 3.30; O8 -3.28 3.38 2.09; Ru(s) -1.21 -0.05 -0.34; Ru(s) 0.99 -1.37 0.12; Ru(s) 1.05 1.38 0.10; Ru(s) -1.19 2.70 -0.24; Ru(s) -3.87 -0.07 0.03; Ru(s) -3.83 2.69 0.14"}, "run_times": ["a search for a fragment's poses with the learned potential PET-MAD (64 atoms): 626 s on 16 vCPUs (Intel Xeon).", "relaxations with a learned potential, and not DFT (64 atoms): 29 s on one shared H100.", "rev-vdW-DF2 relaxation of a slab, 6 runs (56 to 64 atoms): 27 to 296 s each on 16 vCPUs (AMD EPYC, Intel Xeon).", "rev-vdW-DF2 single point on a slab, with a search for lower electronic states, 4 runs (56 to 64 atoms): 19 to 443 s each on 16 vCPUs (AMD EPYC, Intel Xeon).", "r²SCAN+rVV10 single point on a slab, with a search for lower electronic states, 2 runs (56 to 64 atoms): 134 to 256 s each on 16 vCPUs (AMD EPYC, Intel Xeon).", "optB88-vdW single point on a slab, with a search for lower electronic states, 2 runs (56 to 64 atoms): 37 to 45 s each on 16 vCPUs (AMD EPYC).", "RPBE single point on a slab, with a search for lower electronic states, 2 runs (56 to 64 atoms): 65 to 121 s each on 16 vCPUs (Intel Xeon).", "rev-vdW-DF2 force constants of an adsorbate by finite differences in the DFT code, 2 runs (64 atoms): 494 to 841 s each on 16 vCPUs (Intel Xeon)."]}